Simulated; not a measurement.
{"formula": "ScTaFe2", "space_group": "Fm-3m", "property": "optical response and colour of a metal", "method": {"name": "r²SCAN", "program": "dft", "known_error": "In our tests on 21 metals, its reflectance near 633 nm missed the measured one by 4 percentage points in the median, but by 19 to 28 in copper, TiN and AuAl₂, and in an earlier test by 38 in VN."}, "notes": ["The spectrum is that of independent particles, without local fields or spin–orbit coupling. The free electrons' damping isn't calculated, but taken as 0.1 eV. The transitions between bands are smeared by 0.1 eV, and their lifetimes, which would smooth peaks and dips, are left out.", "A reflectance is a flat surface's at normal incidence, and the colour is that of its mirror reflection in daylight. They and ε are means over polarisations. The film is free-standing and has that mean ε, and the sunlight is AM1.5G. The sphere is far smaller than the wavelength, and a value for a range is a mean over photon energy. The dip is the lowest clear local minimum from 390 to 750 nm, and its place is only rough.", "These are the figures of the magnetic order that is given, and can change much with that order. The plasma energy and colour can be far off if the moments are false. Its magnetic order, with its orbitals, has less symmetry than the structure, and so adds to any difference between polarisations. Domains, or warmth, would average that part out.", "The lowest plasmon is taken as the first energy at which ε₁ rises through zero with an ε₂ under 2, or under 5 if that zero is sharp. The strongest peak of energy loss can lie far higher. Over 8 eV ε₁ often grazes zero, so the plasmon can be many eV wide, and another zero could have counted. Its energy hasn't been tested against measurement.", "The remaining notes are on the crystal's structure and ground state.", "r²SCAN puts the magnetic metals Cr, Fe and Co too low in energy beside many of their compounds, so one that has been made can seem unstable, most of all where that element is among its competing phases.", "r²SCAN can give a metal moments that are too large, or that the real one lacks, and can choose the wrong order."], "caution": "The crystal's structure or ground state is in some doubt; see the notes after the results.", "structure": {"cell": {"a": 6.134}, "sites": [["Sc", "4a", 0, 0, 0], ["Ta", "4b", 0.5, 0.5, 0.5], ["Fe", "8c", 0.25, 0.25, 0.25]], "relaxed_in": "r²SCAN", "starting_structure": "a calculated one from the Materials Project"}, "values": {"unscreened_plasma_energy_of_free_electrons_eV": 3.42, "polarisation_of_plasmon_and_onset": "in the direction in which the crystal conducts best", "lowest_plasmon_eV": 11.25, "interband_onset_eV": null, "reflectance_percent": {"450 nm": 53, "550 nm": 51, "633 nm": 52, "650 nm": 52}, "permittivity_at_633_nm": {"ε1": 9.0, "ε2": 24}, "dip_in_reflectance": {"wavelength_nm": 570, "reflectance_percent": 51}, "interband_ε2": {"0.5 eV": 56, "0.75 eV": 36, "1 eV": 35, "1.25 eV": 29, "1.5 eV": 26, "2 eV": 24, "3 eV": 25, "5 eV": 14}, "colour_CIELAB": {"L*": 77, "a*": 1, "b*": -1, "C*": 1}, "sunlight_absorbed_by_an_opaque_piece_percent": 44, "daylight_through_a_10_nm_film_percent": 19, "width_of_hyperbolic_range_eV": null, "absorption_of_a_small_sphere_in_water_um2_per_um3": {"400 to 700 nm": 9.1, "700 to 1350 nm": 4.5}, "mean_interband_ε2_from_800_to_2500_nm": 35}, "ground_state": {"method": "r²SCAN", "program": "dft", "energy_above_hull_meV_per_atom": 133, "magnetic_order": "antiferromagnetic"}, "notes_on_the_results": {"notes": ["The free electrons' plasma energy is 3.42 eV (3.7 along a, 3.7 along b and 2.7 along c). The plasmon is given for light polarised in the direction in which the crystal conducts best. That polarisation's ε₁ first rises through zero at 0.84 eV, but with an ε₂ of 35 that is too damped to count as a plasmon. The lowest zero that is sharp, or has little loss, is the plasmon at 11.25 eV.", "Up to 8 eV, the mean ε₂ of the transitions between bands has a local peak of 14 at 5.1 eV. For light polarised in the direction in which the crystal conducts best, the ε₂ of the transitions between bands is already over 1 at 0.3 eV, the lowest energy that is looked at, so no onset is given. A clear window, in which it stays under 1 just above the plasmon, is looked for only where the plasmon lies under 5 eV.", "At 633 nm, depending on the polarisation, the reflectance runs from 51 to 54%, a contrast of 3 points.", "Between 0.5 and 5 eV, a small sphere of it in water absorbs with its most prominent peak at 4.72 eV, where its cross-section for each volume is 48 μm² per μm³ and ε is −1.8 + 10i for the polarisation that absorbs most. The sphere's plasmon needs ε₁ near −3.5 and a small ε₂.", "From 0.32 eV to 0.83 eV, ε₁ is negative for one polarisation and positive for another, and that is the widest of several such stretches. But to count as hyperbolic it has to be larger in size than ε₂ in both, and no such range is 0.05 eV wide. Within that stretch it comes nearest at 0.43 eV, where ε is −36 + 85i along a and 22 + 52i along c.", "The order of its spins splits polarisations that the structure makes alike, so its contrast between polarisations and any hyperbolic range may owe something to that order, and aren't given as values.", "The remaining notes are on the crystal's structure and ground state.", "Another structure of this formula, one from Alexandria in space group P4/mmm, lies 30 meV per atom below the crystal.", "In its magnetic order, a distortion strains the crystal by up to 0.6%, which is averaged out in the structure that is given."]}, "run_times": {"this_property": ["r²SCAN single point with independent-particle optics (8 atoms, 768 k-points, 384-point k-mesh for the optics, 134 bands, k·p interpolation between the k-points, spin-polarised): 3.1 min on 4 vCPUs (AMD EPYC)."]}}